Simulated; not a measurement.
{"formula": "CsSc(SeO3)2", "space_group": "Pnma", "property": "the gap and the moments in a hybrid functional", "method": {"name": "a hybrid functional, starting from the crystal as relaxed in r²SCAN", "program": "dft", "settings": {"hybrid": "B3LYP"}, "run_in": "B3LYP", "as_run": ["The DFT code calculated the crystal as relaxed in r²SCAN, with no atom moved, in B3LYP, which has 20% exact exchange at every range, with parameters fitted to molecules."], "in_general": "Bands and any moments are made self-consistent in the hybrid from the ground state's magnetic order, with atoms held and without spin–orbit coupling. The less a crystal screens, the more exact exchange it needs. In our tests against 125 nonmagnetic solids' measured gaps, HSE06 was mostly nearer where PBE0 gave under 5 eV, which averaged 0.5 too wide. PBE0 was nearer above. Beyond 6.5 eV both fell short. The DFT code gives the levels and the moments, and our own scripts find the band edges among them."}, "notes": ["The DFT code calculated the crystal as relaxed in r²SCAN, with no atom moved, in B3LYP, which has 20% exact exchange at every range, with parameters fitted to molecules."], "structure": {"cell": {"a": 17.629, "b": 5.629, "c": 7.015}, "sites": [["Cs", "4c", 0.1064, 0.25, 0.1299], ["Sc", "4c", 0.3705, 0.25, 0.1465], ["Se", "4c", 0.0314, 0.25, 0.6091], ["Se", "4c", 0.2505, 0.25, 0.5844], ["O", "4c", 0.315, 0.25, 0.405], ["O", "4c", 0.4348, 0.25, 0.8848], ["O", "8d", 0.0524, 0.0139, 0.7518], ["O", "8d", 0.1953, 0.0164, 0.5209]], "relaxed_in": "r²SCAN", "starting_structure": "a measured one from the Crystallography Open Database"}, "values": {"band_gap_by_B3LYP_in_eV": 6.2}, "notes_on_the_results": {"notes": ["Band gap (B3LYP): 6.20 eV, indirect, from a point near k = (0, 0.25, 0.27) to the zone-boundary point k = (0, 0.5, 0.5). The least direct gap is 6.24 eV, at the zone-boundary point k = (0, 0.5, 0.5). r²SCAN's own gap is 4.76 eV, and its least direct gap is 4.79 eV. Here k is in the reciprocal axes of the conventional cell."]}, "run_times": {"this_calculation": ["B3LYP single point with band energies (40 atoms, 12 k-points, bands at 9 k-points): 87 s on 32 vCPUs (AMD EPYC)."]}}